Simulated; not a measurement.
{"formula": "YCuGa2Al", "space_group": "I-4m2", "property": "Bader charges", "method": {"name": "r²SCAN, with Bader's analysis of the density", "program": "our DFT code", "known_error": "In our tests on over 100 crystals, our DFT code's and VASP's mean charges of an element differed by 0.01 e in the median, and by about 0.3 e at most, in perchlorates, where our DFT code's match a calculation with all the electrons."}, "notes": ["A Bader charge is not an oxidation state: in a salt it's usually smaller, and in an alloy it also counts how the atoms share the space.", "Our own script averages the atoms' charges, and gives any maximum of the density on a bond between two like atoms of a non-metal or metalloid to those atoms.", "Electrons between the atoms, as in an electride, count as an atom's unless the density has a maximum there."], "structure": {"cell": {"a": 4.031, "c": 10.81}, "sites": [["Y", "2a", 0, 0, 0], ["Cu", "2c", 0, 0.5, 0.25], ["Ga", "4e", 0, 0, 0.3877], ["Al", "2d", 0, 0.5, 0.75]], "relaxed_in": "r²SCAN", "starting_structure": "a calculated one from the Alexandria database"}, "values": {"mean_charges_e": {"Y": 1.65, "Cu": -0.49, "Ga": -1.31, "Al": 1.46}, "mean_basin_volumes_Å3": {"Y": 16.2, "Cu": 16.6, "Ga": 22.7, "Al": 9.6}}, "ground_state": {"method": "r²SCAN", "program": "our DFT code", "energy_above_hull_meV_per_atom": 12, "magnetic_order": "none"}, "run_times": {"this_property": ["Our DFT code, r²SCAN single point with Bader charges (5 atoms, 972 k-points): 19 s on 4 vCPUs (AMD EPYC)."]}}